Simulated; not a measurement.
{"formula": "Y4Rh3Ir", "space_group": "P4/mmm", "property": "orbital make-up of the electronic states", "method": {"name": "r²SCAN, with Löwdin's projections of the states", "program": "our DFT code", "known_error": "In our tests on 61 crystals, our DFT code and VASP agreed within 0.05 eV on a centre and 1 point on a share nine times in ten, but another choice of orbitals often changes a share by 10 to 60% of itself, and typically moves a centre by 0.1 eV, or by 0.3 for an early metal's d and 0.7 for a metal's p."}, "notes": ["Our DFT code projects the states on free atoms' orbitals, made orthogonal by Löwdin's method, and our own script averages over energy, so counts and shares are approximate.", "A shell's centre is the mean energy of the middle 80% of its filled states, over all its element's atoms, and its marks are the means around their 10% and 90% points. Its count includes its share of the bonds, so a formally empty shell has one too.", "Energies are from the Fermi level, and states are counted down to −12 eV, or −17 for Y 4d. A shell may have gaps between its marks, so its centre is a mean and needn't be a level. Weight in a distant band can pull a mark far out, and the centre too.", "Densities of states are of both spins, and are converged to about 5%, except beside narrow peaks and in dips. Those at the Fermi level are averaged over about 0.1 eV, so beside a steep edge they take in its tail.", "The rest of the states lies in shells that aren't named, such as most elements' outer s, or in no orbital, as between the atoms. Most metals' empty p shells aren't projected on, so their neighbours' counts and shares take in part of that weight.", "The d shell of Y is wide enough to take in part of the neighbours' states, so its weight in the filled states and at the Fermi level can be too high.", "These states are calculated without spin–orbit coupling, which would split Ir 5d."], "values": {"filled_shells": {"Y 4d": {"electrons_per_atom": 2.0, "centre_eV": -2.62, "lower_mark_eV": -3.9, "upper_mark_eV": -0.8}, "Rh 4d": {"electrons_per_atom": 8.4, "centre_eV": -2.42, "lower_mark_eV": -3.5, "upper_mark_eV": -1.4}, "Ir 5d": {"electrons_per_atom": 8.1, "centre_eV": -2.64, "lower_mark_eV": -3.6, "upper_mark_eV": -1.5}}, "states_at_the_fermi_level_per_eV_per_atom": 0.35, "mean_states_per_eV_per_atom_in_ranges_from_the_fermi_level": {"−1.5 to 0 eV": 0.48, "−0.3 to 0 eV": 0.32, "0 to 0.3 eV": 0.44, "0 to 1.5 eV": 0.6}, "shares_at_the_fermi_level_percent": {"Rh 4d": 41, "Y 4d": 30, "Ir 5d": 11, "the rest": 18}, "states_at_the_fermi_level_per_eV_per_atom_of_its_element": {"Y 4d": 0.21, "Rh 4d": 0.39, "Ir 5d": 0.31}}, "structure": {"cell": {"a": 4.832, "c": 6.83}, "sites": [["Y", "4i", 0, 0.5, 0.2511], ["Rh", "1a", 0, 0, 0], ["Rh", "1b", 0, 0, 0.5], ["Rh", "1c", 0.5, 0.5, 0], ["Ir", "1d", 0.5, 0.5, 0.5]], "relaxed_in": "r²SCAN", "starting_structure": "a calculated one from the Alexandria database"}, "ground_state": {"method": "r²SCAN", "program": "our DFT code", "energy_above_hull_meV_per_atom": 0, "magnetic_order": "none"}, "notes_on_the_results": {"notes": ["Within 1.5 eV of the Fermi level the density of states, per eV and atom and averaged over about 0.1 eV, is highest (1.06) at the lower end of that range. Within 1.5 eV of the Fermi level it is lowest (0.29) at −0.05 eV."]}, "run_times": {"this_property": ["Our DFT code, r²SCAN single point with density of states (8 atoms, 320 k-points, 1,960-point k-mesh for the density of states): 16 s on 16 vCPUs (AMD EPYC)."]}}